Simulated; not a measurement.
{"formula": "CaHfO3", "space_group": "I4/mcm", "property": "electric field gradients and quadrupole couplings", "method": {"name": "r²SCAN", "program": "dft", "known_error": "In our tests on 74 crystals, 83 quadrupole couplings of various elements lay typically 10% from the measured ones, and within 25% four times in five, though small ones can be far off."}, "notes": ["The gradients are for atoms at rest. Vzz is the tensor's principal value of largest size. A coupling is the size of eQVzz/h, for the isotope's tabulated quadrupole moment Q (Stone, IAEA, INDC(NDS)-0833, 2021). A site's number counts its element's sites in the structure's order.", "Spin–orbit coupling is left out, which can move the gradients at and beside Hf. In our tests it moved some heavy elements' by next to nothing, and Bi's in Bi₂Se₃ by over half.", "The remaining notes are on the crystal's structure and ground state.", "The gap in r²SCAN is typically 20 to 30% too narrow, by our tests.", "With spin–orbit coupling a gap in r²SCAN is usually too narrow, so it needn't be nearer the real one than the gap without."], "caution": "The crystal's structure or ground state is in some doubt; see the notes after the results.", "structure": {"cell": {"a": 5.623, "c": 8.185}, "sites": [["Ca", "4b", 0, 0.5, 0.25], ["Hf", "4c", 0, 0, 0], ["O", "4a", 0, 0, 0.25], ["O", "8h", 0.1758, 0.6758, 0]], "relaxed_in": "r²SCAN", "starting_structure": "a calculated one from the Open Quantum Materials Database"}, "values": {"sites": {"Ca": {"Vzz_1e21_V_per_m2": -4.56, "asymmetry": 0.0, "isotope": "43Ca", "quadrupole_coupling_size_MHz": 4.5, "highest_NQR_line_MHz": 0.964}, "Hf": {"Vzz_1e21_V_per_m2": -4.71, "asymmetry": 0.0, "isotope": "177Hf", "quadrupole_coupling_size_MHz": 384, "highest_NQR_line_MHz": 82.3}, "O1": {"Vzz_1e21_V_per_m2": -2.38, "asymmetry": 0.0, "Vzz_axis": "along c (towards a neighbouring Hf)", "isotope": "17O", "quadrupole_coupling_size_MHz": 1.47, "highest_NQR_line_MHz": 0.441}, "O2": {"Vzz_1e21_V_per_m2": 1.54, "asymmetry": 0.47, "Vzz_axis": "along c", "isotope": "17O", "quadrupole_coupling_size_MHz": 0.954, "highest_NQR_line_MHz": 0.275}}}, "ground_state": {"method": "r²SCAN", "program": "dft", "energy_above_hull_meV_per_atom": 64, "magnetic_order": "none"}, "notes_on_the_results": {"notes": ["By Löwdin's projections, O1's p orbital along the axis of Vzz holds 1.68 electrons, and the two across it 1.68 each on average; O2's p orbital along the axis of Vzz holds 1.67 electrons, and the two across it 1.68 each on average. These counts move charge from anions to cations, so they compare only between sites with like neighbours, and to about 0.03 electron. In our tests an imbalance of under 0.2 electron followed the gradient poorly.", "The remaining notes are on the crystal's structure and ground state.", "The crystal lies 64 meV per atom above another structure of this formula, one from the Materials Project in space group Pnma."]}, "run_times": {"this_property": ["r²SCAN single point with electric field gradients (10 atoms, 7×7×7 k-mesh): 9 s on 4 vCPUs (AMD EPYC).", "r²SCAN single point (10 atoms, 7×7×7 k-mesh): 11 s on 4 vCPUs (AMD EPYC).", "Together these used 80 vCPU-seconds."]}}